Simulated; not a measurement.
{"step": "Si3H8* → SiH3SiH2* + SiH3*", "covered_by": "Br*, 8 in the cell, or 6.5 a nm²", "face": "tetragonal MoSi₂(112)", "about": "Part of a network of reactions for the thermal atomic layer deposition of MoSi2 on itself. The slab was cut from the crystal at rev-vdW-DF2's lattice (a = 3.215, c = 7.867 Å), and is 8.3 Å thick, with its lowest 57% of atoms held and Si outermost. In rev-vdW-DF2 it had the lowest surface energy of 19 endings of 9 low-index faces that aren't polar, each in its smallest cell, at chemical potentials midway between those of the film's equilibria with its two neighbouring solids. In rev-vdW-DF2's tests of this slab with Cl, CO and an adatom, a finer k-mesh than the energies' moved an energy of adsorption by up to 0.02 eV (1.8%), a wider cell (where the site was the same) by 0.03 eV (2.3%), and more held layers by 0.09 eV (7.4%), where the percentages are of those energies' mean size. Its outer atoms shift off their symmetric places, in patterns that lie within 0.02 eV a cell of one another. The film is taken to be this form of the crystal, though it may grow in another, or be amorphous.", "method": "Plane-wave PAW DFT in our DFT code. rev-vdW-DF2 made the structures and vibrations, from starts that learned potentials proposed, and r²SCAN+rVV10, optB88-vdW and RPBE are single points on those structures. optB88-vdW is close kin to rev-vdW-DF2, so their agreement shows little. RPBE has no dispersion, so it binds large fragments too weakly, to the slab and to each other. A star marks what is adsorbed. Energies are electronic, with no zero-point energy unless they say so. PET-MAD ran with D3 dispersion. The slab is Mo24Si60, with its lowest 48 atoms held, in a cell of 1.24 nm² by 27.5 Å, with a dipole correction. Its k-mesh is 2×2 shifted for structures and 3×3 for energies, which are extrapolated from a Gaussian smearing of 0.2 eV. Each energy had a search for lower electronic states. rev-vdW-DF2's also tested for a magnet, and the other methods have spin only where it found one. In a bond or a structure the slab's atoms are marked (s) and the layer's (l), and z is from the slab's highest atom under the layer alone. Atoms count as bonded within 1.22 times the sum of their covalent radii plus 0.1 Å, and hollows of different stacking aren't told apart. Wavenumbers are with the slab held still, so by the reduced mass the stretch of a bond to one of its atoms is too low, by up to about half where that atom is much the lighter. The layer is held still too, so the stretch of a heavy atom's bond to one of its light atoms can be several times too low. The layer's copies are spectators, and whatever the equation names is added to them. Every structure has that same count, which stay whole on the slab but are arranged anew, and its energy is taken against the layer alone, as its own search arranged it, which needn't be the lowest way. What is added can squeeze the spectators into the rest of a small cell, which can cost more than on a wide face at this coverage. Only a metal atom that is added, bare or in a complex, may bond to spectators, and not if one of its ligands is their like. Any other bond to one counts as another species, and so as another step. Whether such a layer would form, or last at a process's temperature, isn't tested here. Each reactant and product is at its lowest found, in a cell of its own with the whole layer. But Si3H8* was sought by landing the free molecule, so a lower form may lie behind a barrier. A path may pass through such a form, and the values still count from the given one.", "the_layer_alone_in_rev-vdW-DF2": {"copies_by_their_bonds": {"Br to 1 Si": 6, "Br to 1 Mo and 1 Si": 2}, "it_rebuilds_the_face": "It moves atoms of the slab by up to about 0.9 Å."}, "search": "The learned potential PET-MAD began 18 scans and 40 guesses with the bonds half made, tried tops in 112 further arrangements of the spectators, and refined the lowest. DFT tried 2 of its lowest paths, and a lower one may exist. Moves between sites, of the spectators too, are taken to be faster than the step.", "known_errors": ["Against 15 barriers of small molecules on Ru, Rh, Ir and NiAl, derived from measurements (three are those of functionals that match molecular beams, one of them RPBE), the mean absolute error was 0.41 eV (46% of the mean size) in rev-vdW-DF2, 0.50 (55%) in r²SCAN+rVV10, 0.35 (39%) in optB88-vdW and 0.16 (18%) in RPBE. On average rev-vdW-DF2 put the 7 from the gas 0.56 eV (77%) too low, the 5 splittings on the surface 0.29 eV (31%) too low and the 3 recombinations 0.28 eV (22%) too high. In rev-vdW-DF2, 29 differences between them of over 0.2 eV (0.87 on average) were 58% off, and 86% had the right sign. So rev-vdW-DF2 missed our pass mark (0.2 eV and 25%, with differences under 50% off and 85% right in sign). RPBE met it. Trends between faces are barely tested. No measured case had a halogen, a precursor or a large ligand, or was on Mo or a silicide.", "That check is of clean faces. Among spectators only two values were checked, water's binding among O on Ru and CO's barrier to burning among O on Rh (with 0.44 of a layer, against the measured 0.5), and the mean absolute error was 0.18 eV (20% of the mean size) in rev-vdW-DF2, 0.33 (37%) in r²SCAN+rVV10, 0.18 (21%) in optB88-vdW and 0.27 (30%) in RPBE. These are too few for a pass.", "A lower arrangement may exist. A fragment that is no step's reactant has seldom had such a start.", "Of 161 random states and tops on covered faces, a search twice as long from another seed found one lower by over 0.1 eV for 29 (18%), by 1.12 eV at most, and only a higher one for 25. It found one for 1 of the 2 that had none.", "In 14 random cases with no spin in the narrower cells, VASP's r²SCAN+rVV10 gave the saddles' heights over their two ends within 0.008 eV of this program's on average (1.0% of their mean size), and 0.04 eV at worst."], "outcome": "The top is a saddle that was converged on DFT's forces, with a negative curvature along its mode. DFT relaxations from its two sides gave the structures before and after it. Those could stop at 0.05 eV/Å, so either may be a shelf and no true minimum.", "top_above_the_reactants_eV": {"covered": {"rev-vdW-DF2": 1.79, "r²SCAN+rVV10": 1.82, "optB88-vdW": 1.94, "RPBE": 2.99, "range": "1.20 eV, 56% of their mean size (0.15 eV without RPBE)"}, "clean": {"rev-vdW-DF2": 0.53, "r²SCAN+rVV10": 0.5, "optB88-vdW": 0.63, "RPBE": 0.76}}, "top_above_the_free_molecule_eV": {"covered": {"rev-vdW-DF2": 1.35, "r²SCAN+rVV10": 1.36, "optB88-vdW": 1.34, "RPBE": 3.31, "range": "1.97 eV, 107% of their mean size (0.02 eV without RPBE)", "signs": "agree"}, "clean": {"rev-vdW-DF2": -0.02, "r²SCAN+rVV10": -0.03, "optB88-vdW": -0.01, "RPBE": 1.03}}, "top_above_the_products_eV": {"covered": {"rev-vdW-DF2": 1.68, "r²SCAN+rVV10": 1.8, "optB88-vdW": 1.8, "RPBE": 1.62, "range": "0.18 eV, 10% of their mean size (0.12 eV without RPBE)"}, "clean": {"rev-vdW-DF2": 1.84, "r²SCAN+rVV10": 1.97, "optB88-vdW": 1.93, "RPBE": 2.11}}, "reaction_energy_eV": {"covered": {"rev-vdW-DF2": 0.11, "r²SCAN+rVV10": 0.02, "optB88-vdW": 0.14, "RPBE": 1.37, "range": "1.35 eV, 329% of their mean size (0.12 eV without RPBE)", "signs": "too near zero to tell"}, "clean": {"rev-vdW-DF2": -1.31, "r²SCAN+rVV10": -1.47, "optB88-vdW": -1.29, "RPBE": -1.36}}, "rise_of_the_top_from_the_clean_face_eV": {"rev-vdW-DF2": 1.36, "r²SCAN+rVV10": 1.39, "optB88-vdW": 1.35, "RPBE": 2.28, "range": "0.93 eV, 58% of their mean size (0.04 eV without RPBE)", "signs": "agree"}, "rates": {"about": "By transition-state theory, at kT/h over the highest in free energy of the top and the two sides, with no tunnelling, diffusion or count of equivalent paths. Where two fragments meet, a constant is per site, and is to be multiplied by both coverages. The adsorbate's atoms vibrate harmonically on a rigid slab, with imaginary modes and those under 50 cm⁻¹ raised to that, which understates the entropy of what is loosely bound. They leave out the layer's own vibrations and the entropy of its arrangements.", "°C": [200, 300, 400], "forward": {"rev-vdW-DF2_zero_point_change_to_the_top_eV": 0.01, "rev-vdW-DF2_prefactor_over_the_top_at_300_°C_per_s": "9.8e+10", "log10_rate_constant_per_s": {"rev-vdW-DF2": [-8.1, -4.8, -2.5], "r²SCAN+rVV10": [-8.5, -5.1, -2.7], "optB88-vdW": [-9.7, -6.1, -3.6], "RPBE": [-21.0, -15.4, -11.5], "range": [12.9, 10.6, 9.0], "range_without_RPBE": [1.6, 1.3, 1.1]}}, "backward": {"rev-vdW-DF2_zero_point_change_to_the_top_eV": 0.0, "rev-vdW-DF2_prefactor_over_the_top_at_300_°C_per_s": "2.4e+12", "log10_rate_constant_per_s": {"rev-vdW-DF2": [-5.5, -2.4, -0.2], "r²SCAN+rVV10": [-6.8, -3.4, -1.1], "optB88-vdW": [-6.8, -3.5, -1.1], "RPBE": [-4.9, -1.9, 0.3], "range": [1.9, 1.6, 1.4], "range_without_RPBE": [1.3, 1.1, 0.9]}}, "from_the_gas": {"about": "Of an ideal gas that is trapped at every collision, and then either leaves or takes this step, on 15 sites a nm². It assumes a free way to where the path begins, which may be a ready hole in the layer, so the real chance may be orders of magnitude lower.", "collisions_per_site_and_s_at_10_Pa": [8400.0, 7600.0, 7000.0], "log10_chance_per_collision_if_the_way_in_is_free": {"rev-vdW-DF2": [-20.6, -17.9, -15.9], "r²SCAN+rVV10": [-20.8, -18.0, -16.1], "optB88-vdW": [-20.5, -17.8, -15.9], "RPBE": [-41.5, -35.1, -30.6], "range": [21.0, 17.3, 14.7], "range_without_RPBE": [0.3, 0.2, 0.2]}}}, "in_rev-vdW-DF2": {"apart": {"Si3H8*": "it lies clear of the slab", "SiH3SiH2*": "Si to 1 Si", "SiH3*": "Si to 1 Si"}, "along_the_path": {"before": {"eV_against_the_top_on_the_structures_mesh": -0.98, "parting_Si1–Si5_Å": 2.36, "bonded": "it lies clear of the slab"}, "top": {"eV_against_the_top_on_the_structures_mesh": 0.0, "parting_Si1–Si5_Å": 2.82, "bonded": "Si to 1 Si (×2)"}, "after": {"eV_against_the_top_on_the_structures_mesh": -1.22, "parting_Si1–Si5_Å": 3.58, "bonded": "Si to 1 Mo and 2 Si; H to 1 Si; Si to 1 Si"}}, "at_the_top": {"bonds_to_the_slab_Å": {"Si1–Si(s)": [2.58], "Si5–Si(s)": [2.71]}, "own_bonds_Å": {"Si1–H2": 1.48, "Si1–H3": 1.5, "Si1–H4": 1.48, "Si1–Si5": 2.82, "Si5–H6": 1.49, "Si5–H7": 1.49, "Si5–Si8": 2.35, "Si8–H9": 1.49, "Si8–H10": 1.5, "Si8–H11": 1.49}, "bader_charge_e": 0.27, "bader_charges_e": {"Si1": 2.07, "Si5": 1.27, "Si8": 2.04}, "work_function_eV": {"the_layer_alone": 5.46, "with_it": 5.0}, "wavenumbers_cm-1": "115i 50 57 116 132 150 165 176 221 359 387 409 459 466 479 491 636 642 805 827 858 869 906 908 911 2096 2130 2137 2162 2173 2185 2202 2231", "to_the_nearest_spectators_Å": ["H4–Br(l) 2.63", "H6–Br(l) 2.70", "H7–Br(l) 2.81"], "structure_Å": "Si1 0.00 0.00 1.99; H2 1.34 0.63 1.96; H3 -0.42 -0.20 3.41; H4 -1.01 0.90 1.37; Si5 0.18 -2.80 2.33; H6 -1.17 -3.35 2.06; H7 1.19 -3.83 1.92; Si8 0.43 -2.42 4.64; H9 -0.88 -1.98 5.21; H10 0.81 -3.74 5.23; H11 1.48 -1.41 4.94; Si(s) -0.05 -1.55 -0.07; Br(l) -2.76 2.85 1.21; Br(l) -3.43 -4.83 2.25; Br(l) 3.64 -5.16 2.21"}}, "notes": ["In RPBE the reactant lies above the free molecule at this structure, so barriers and rates from that state mean little there."], "notes_on_the_results": {"doubts": ["Si3H8*, with the layer, moves an atom of the slab by about 0.91 Å, so it doesn't simply lie on the face as that was cut.", "SiH3SiH2*, with the layer, moves an atom of the slab by about 1.07 Å, so it doesn't simply lie on the face as that was cut.", "SiH3*, with the layer, moves an atom of the slab by about 1.1 Å, so it doesn't simply lie on the face as that was cut.", "The top, with the layer, moves an atom of the slab by about 0.81 Å, so it doesn't simply lie on the face as that was cut."]}, "run_times": ["a search for a fragment's layers with the learned potential PET-MAD (102 atoms): 2,178 s on 16 vCPUs (AMD EPYC).", "anneals by molecular dynamics, and relaxations with a learned potential, and not DFT (92 atoms): 84 s on one shared H100.", "relaxations with a learned potential, and not DFT (92 atoms): 2 s on one shared H100.", "rev-vdW-DF2 relaxation of a slab in our DFT code, 5 runs (92 atoms): 55 to 86 s each on 16 vCPUs (AMD EPYC).", "rev-vdW-DF2 single point on a slab in our DFT code, with a search for lower electronic states, 4 runs (92 to 103 atoms): 41 to 249 s each on 16 vCPUs (AMD EPYC, Intel Xeon).", "a search for a fragment's poses with the learned potential PET-MAD (95 atoms): 628 s on 16 vCPUs (AMD EPYC).", "a search for a step's saddles with the learned potential PET-MAD, 2 runs (95 to 103 atoms): 1,969 to 2,230 s each on 16 vCPUs (AMD EPYC, Intel Xeon).", "a search for a fragment's poses among spectators with the learned potential PET-MAD (103 atoms): 788 s on 16 vCPUs (AMD EPYC).", "rev-vdW-DF2 search for a saddle and its ends in our DFT code, with the learned potential PET-MAD choosing the steps (103 atoms): 3,228 s on 16 vCPUs (Intel Xeon).", "r²SCAN+rVV10 single point on a slab in our DFT code, with a search for lower electronic states, 2 runs (92 to 103 atoms): 100 to 133 s each on 16 vCPUs (AMD EPYC).", "optB88-vdW single point on a slab in our DFT code, with a search for lower electronic states, 2 runs (92 to 103 atoms): 47 to 49 s each on 16 vCPUs (AMD EPYC).", "RPBE single point on a slab in our DFT code, with a search for lower electronic states, 2 runs (92 to 103 atoms): 47 to 52 s each on 16 vCPUs (Intel Xeon).", "rev-vdW-DF2 force constants of an adsorbate by finite differences in our DFT code, 2 runs (103 atoms): 384 to 809 s each on 16 vCPUs (AMD EPYC, Intel Xeon)."]}